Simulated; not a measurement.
{"property": "formation energy and charge levels of a defect in a 2D semiconductor or insulator", "host": "monolayer WSSe (Janus 2H)", "formula": "WSSe", "defect": "an adatom of N on the S face", "symbol": "N_ad", "series": ["Adatoms on the S face, in monolayer WSSe, with what is put in changing", "Monolayers with N as an adatom, with the host changing"], "method": "Plane-wave PAW DFT in our DFT code, on a free-standing monolayer that repeats only in its plane, with no symmetry and no vibrations. r²SCAN+rVV10 made 100 rough relaxations in a cell of 48 sites at one k-point, from different sites, remade bonds, random moves and net spins, and from the lowest neutral shapes among 120 relaxations in a learned potential. The search had no starts from the learned potential PET-MAD. In 3,051 other cases its starts gave a neutral form over 0.1 eV (4% of a typical gap) below the other first starts' in 1.0%, and such a form of another defect in 2.4%. That test covered only neutral states. r²SCAN+rVV10 relaxed the lowest few at each charge in the main cell of 108 sites at Γ, and HSE06, which has no dispersion here, relaxed the lowest few of those, and each charge's shape at the next. r²SCAN+rVV10 also tried HSE06's lowest. rev-vdW-DF2 relaxed only r²SCAN+rVV10's lowest, or failing that HSE06's. Each of these three functionals has its own lattice, which is held. Forces were brought under 0.025 eV/Å. The charges from −2 to +2 were tried. The screened hybrid is a single point on HSE06's structure. It is r²SCAN with a share of exact exchange that follows the sheet's calculated screening, from 7% at short range to 100% at long range. Spin–orbit coupling is only in the values that name it, which are single points with any moment along the normal. Each listed charge's lowest state in the main cell was tested by our DFT code's search for lower electronic states. A charged cell is corrected to a lone defect by our own form of the dielectric-slab correction (after Komsa and others, Phys. Rev. X 4, 031044), with r²SCAN+rVV10's static polarisabilities and the far atoms' potentials.", "lab_check_and_known_error": "This kind missed its lab check for levels, sites and ionisation energies, and passed it for the type of doping. The levels were measured by tunnelling in Mo and W dichalcogenides on substrates, while these sheets are free, and are themselves uncertain by 0.1 to 0.35 eV. With spin–orbit shifts added, HSE06's one-electron levels missed 21 measured depths by 0.30 eV on average (14% of the gap, against a mark of 10%), mostly by being shallower, and ordered 87% of clearly different pairs rightly. Its charge transition levels missed 12 by 0.29 eV (15%), the screened hybrid's by 0.27 (14%), and both ordered only 55% rightly. HSE06 had the measured type of doping in 24 of 26 cases, and the site, shape or spin in 10 of 14, some of them measured on thicker crystals, and two hosts' ionisation energies missed by 3% on average. Before doubtful measurements were set aside those were 25 of 29, 10 of 15 and, for three hosts, 6%. No formation energy was checked against a measurement. In r²SCAN+rVV10, and mostly in Mo and W dichalcogenides, a cell about twice as large moved formation energies and levels by 0.02 eV on average (under 1% of the mean energy or gap), though a shallow carrier's can move by 0.2. In that functional VASP repeated 49 formation energies to 0.02 eV on average (0.7% of their mean size), and 99 levels to under 0.01 eV (0.3% of the gap). In 59 cases from across this kind, a search with three times the starts found an HSE06 state that was over 0.1 eV lower (4% of a typical gap) at 10 of 195 charges, by up to 0.85 eV, though at none in a Mo or W dichalcogenide.", "definitions": "A defect counts as named while its guests stay near their sites and no other atom leaves its own by most of a bond. Other defects of the same atoms, such as swaps, weren't searched in full. Charge transition levels are thermodynamic, between the lowest shapes and spins found at each charge, and include the weakly screened energy of charging a sheet in vacuum. Of the band gaps, only the screened hybrid's and G₀W₀'s have that energy too, so a level just beyond another method's edge (a negative depth) can be inside a free sheet's gap. The screened hybrid's depths can be a few tenths of an eV too large, as its gap is mostly wider than G₀W₀'s and lacks spin–orbit coupling. A substrate or a dielectric would narrow the gap, and make donors and acceptors shallower. A carrier spreads over the cell if its mean weight on the outer half of the atoms is over 60% of that on all. A charge that is only such a carrier isn't counted, and a method that doesn't hold a charge has no value for its levels. A defect that is positive at mid-gap acts as a donor, and one that is negative as an acceptor, while a neutral one may still be a deep trap. There two charges are given where a level lies within 0.1 eV, and a neutral defect's spread carrier counts as given up. The screening length is 2π times the in-plane polarisability. One-electron levels are Kohn–Sham eigenvalues above that method's valence band, aligned by the far atoms with no charge correction. They're among the ten bands on either side of the last filled one, less those that spread over the cell. Without spin or spin–orbit coupling each holds two electrons. HSE06's solid reservoirs have r²SCAN+rVV10's cells, which are scaled to its own minimum unless they hold layers, chains or molecules. In a limit that is rich in one of the host's elements, the monolayer sets the other's, and no further compound is considered. A method in which the monolayer is unstable against its elements has no such limits. Heights count from the bent sheet, and nearest atoms are in Å from the defect's middle, with z along the normal. Moments are Hirshfeld's. A small v is a vacancy.", "notes": ["In HSE06 and r²SCAN+rVV10 neutral N_ad is metastable, since the same atoms are lower as another defect, which is described at the end. No barrier between them was calculated, and no other neutral value is of that form.", "In r²SCAN+rVV10 the level to the charge +2 lies well inside the valence band, and isn't listed.", "In r²SCAN+rVV10 the level to the charge -2 lies well inside the conduction band, and isn't listed."], "host_values": {"vacuum": "Energies count from the mean of the two faces' vacuum levels. In HSE06 that of the S face, at positive z, lies 0.74 eV above the Se face's.", "lattice_constants_Å": {"HSE06": [3.222], "r²SCAN+rVV10": [3.234], "rev-vdW-DF2": [3.238]}, "bonds_in_HSE06_Å": {"W–S": [2.41], "W–Se": [2.52]}, "band_gap_eV": {"HSE06": 2.24, "screened hybrid": 2.76, "r²SCAN+rVV10": 1.85, "rev-vdW-DF2": 1.74, "r²SCAN+rVV10 with spin–orbit coupling": 1.58, "G₀W₀ from r²SCAN, on HSE06's structure": 2.54}, "valence_band_from_the_vacuum_eV": {"HSE06": -5.82, "screened hybrid": -6.12, "r²SCAN+rVV10": -5.67, "rev-vdW-DF2": -5.64, "r²SCAN+rVV10 with spin–orbit coupling": -5.43}, "static_screening_length_in_r²SCAN+rVV10_Å": 41.2, "formation_energy_eV_per_formula_unit": {"HSE06": -2.31, "r²SCAN+rVV10": -2.05, "rev-vdW-DF2": -1.95}}, "formation_energy_when_neutral_eV": {"caution": "Some of these results are doubtful; see the notes after them.", "from N₂ gas": {"HSE06": 4.08, "r²SCAN+rVV10": 3.72, "rev-vdW-DF2": 3.56}, "notes_on_the_results": {"caution": ["At the charge 0 the same atoms were 1.5 eV lower as another defect, in HSE06, which isn't counted."]}}, "energy_released_as_the_free_neutral_atom_joins_the_sheet_eV": {"HSE06": 0.82, "r²SCAN+rVV10": 1.07, "rev-vdW-DF2": 1.6}, "charge_with_the_Fermi_level_at_mid_gap": {"HSE06": "0", "screened hybrid": "0", "r²SCAN+rVV10": "0", "rev-vdW-DF2": "0"}, "charges_stable_within_the_gap": {"HSE06": [1, 0, -1], "screened hybrid": [1, 0, -1]}, "charge_transition_levels": [{"transition": "(+1/0)", "caution": "Some of these results are doubtful; see the notes after them.", "from_the_vacuum_eV": {"HSE06": -5.19, "screened hybrid": -5.25, "r²SCAN+rVV10": -5.22, "rev-vdW-DF2": -5.24, "r²SCAN+rVV10 with spin–orbit coupling": -5.21}, "above_the_valence_band_eV": {"HSE06": 0.63, "screened hybrid": 0.87, "r²SCAN+rVV10": 0.44, "rev-vdW-DF2": 0.4, "r²SCAN+rVV10 with spin–orbit coupling": 0.21}, "below_the_conduction_band_eV": {"HSE06": 1.61, "screened hybrid": 1.89, "r²SCAN+rVV10": 1.41, "rev-vdW-DF2": 1.34, "r²SCAN+rVV10 with spin–orbit coupling": 1.36}, "notes_on_the_results": {"caution": ["At the charge +1 the same atoms were 0.7 eV lower as another defect, in HSE06, which isn't counted. At the charge 0 the same atoms were 1.5 eV lower as another defect, in HSE06, which isn't counted."]}}, {"transition": "(0/-1)", "caution": "Some of these results are doubtful; see the notes after them.", "from_the_vacuum_eV": {"HSE06": -4.37, "screened hybrid": -4.4, "r²SCAN+rVV10": -4.44, "rev-vdW-DF2": -4.56, "r²SCAN+rVV10 with spin–orbit coupling": -4.44}, "above_the_valence_band_eV": {"HSE06": 1.45, "screened hybrid": 1.72, "r²SCAN+rVV10": 1.23, "rev-vdW-DF2": 1.08, "r²SCAN+rVV10 with spin–orbit coupling": 0.99}, "below_the_conduction_band_eV": {"HSE06": 0.79, "screened hybrid": 1.04, "r²SCAN+rVV10": 0.62, "rev-vdW-DF2": 0.67, "r²SCAN+rVV10 with spin–orbit coupling": 0.59}, "notes_on_the_results": {"caution": ["At the charge 0 the same atoms were 1.5 eV lower as another defect, in HSE06, which isn't counted. At the charge -1 the same atoms were 0.3 eV lower as another defect, in r²SCAN+rVV10's rough search, though against the neutral state the counted one then gained most of that in the main cell."]}}], "agreement_of_the_methods": "HSE06, r²SCAN+rVV10 and rev-vdW-DF2 agree on the sign of the formation energy from the elements, and span 0.52 eV, or 13% of the largest. HSE06, screened hybrid, r²SCAN+rVV10 and rev-vdW-DF2 agree on its charge at mid-gap. From the vacuum, the 4 functionals' (+1/0) levels span 0.06 eV, or 3% of HSE06's gap. From the vacuum, the 4 functionals' (0/-1) levels span 0.19 eV, or 8% of HSE06's gap.", "states": [{"charge": 1, "method": "HSE06", "net_spin_μB": 0, "structure": "One N lies 1.54 Å from the sheet's middle plane, with 1 S at 1.59 Å and 2 W at 1.99 and 2.30 Å. Of the host's atoms, these have drawn apart: S–W from 2.41 to 3.16 Å.", "Bader_charges_e": ["N -1.40"], "one_electron_levels_in_the_gap_eV": {"HSE06": ["1.36: empty, 43% on W, 23% on S, 21% on Se, 13% on N", "2.07: empty, 76% on W, 13% on Se, 11% on S", "2.22: empty, 57% on W, 25% on Se, 17% on S"], "r²SCAN+rVV10 with spin–orbit coupling": ["0.74 (×2): empty", "1.39 (×2): empty", "1.46 (×2): empty"]}, "charge_correction_eV": 0.77, "nearest_atoms": ["N 0.00 0.00 1.66", "S -0.72 -1.37 2.00", "W 1.39 0.20 0.25", "W -1.91 0.10 0.39", "S 1.42 2.14 1.69", "S -1.93 2.07 1.77", "S 2.99 -0.81 1.70", "Se -0.28 -0.87 -1.30", "W -0.31 -2.87 0.22", "W -0.28 2.97 0.20", "S -3.64 -0.85 1.76"]}, {"charge": 0, "method": "HSE06", "net_spin_μB": 1, "structure": "One N lies 1.54 Å from the sheet's middle plane, with 1 S at 1.60 Å and 2 W at 2.10 and 2.12 Å. Of the host's atoms, these have drawn apart: S–W from 2.41 to 3.04 Å and S–W from 2.41 to 3.08 Å.", "largest_moments_μB": ["S 0.51", "N 0.13", "W 0.05"], "Bader_charges_e": ["N -1.48"], "one_electron_levels_in_the_gap_eV": {"HSE06": ["0.10: up, filled, 44% on W, 27% on S, 20% on N, 10% on Se", "0.14: down, filled, 42% on W, 26% on S, 22% on N, 10% on Se", "1.44: down, empty, 52% on S, 26% on W, 12% on Se, 10% on N"], "r²SCAN+rVV10 with spin–orbit coupling": ["0.05: filled", "0.71: empty"]}, "nearest_atoms": ["N 0.00 0.00 1.62", "S -0.04 -1.49 2.19", "W 1.55 0.26 0.23", "W -1.58 0.26 0.24", "S 1.62 2.16 1.67", "S -1.65 2.16 1.68", "Se -0.02 -0.83 -1.38", "W -0.02 -2.82 0.20", "S 3.18 -0.75 1.70", "S -3.21 -0.75 1.71", "W -0.01 3.01 0.12"], "next_states_found": [{"higher_by_eV": {"HSE06": 0.14}, "net_spin_μB": 1, "structure": "One N lies 1.50 Å beyond the sheet's outer plane of atoms, in line with a site of S along the normal, with 1 S at 1.54 Å."}]}, {"charge": -1, "method": "HSE06", "net_spin_μB": 0, "structure": "One N lies 1.38 Å from the sheet's middle plane, with 1 S at 1.66 Å and 2 W at 2.01 Å. Of the host's atoms, these have drawn apart: S–W from 2.41 to 3.14 Å (×2).", "Bader_charges_e": ["N -1.42"], "one_electron_levels_in_the_gap_eV": {"HSE06": ["0.73 (×2): filled, 42% on S, 30% on W, 18% on N, 11% on Se"], "r²SCAN+rVV10 with spin–orbit coupling": ["0.54 (×2): filled", "0.60 (×2): filled"]}, "charge_correction_eV": 0.78, "nearest_atoms": ["N 0.00 0.00 1.47", "S 0.00 -1.43 2.31", "W 1.55 0.34 0.23", "W -1.55 0.34 0.23", "S 1.64 2.25 1.68", "S -1.64 2.25 1.68", "Se 0.00 -0.78 -1.39", "W 0.00 -2.74 0.25", "S 3.18 -0.67 1.70", "S -3.18 -0.67 1.70", "W 0.00 3.10 0.12"], "next_states_found": [{"higher_by_eV": {"HSE06": 0.36}, "net_spin_μB": 0, "structure": "One N lies 1.50 Å beyond the sheet's outer plane of atoms, in line with a site of S along the normal, with 1 S at 1.48 Å."}]}], "lowest_neutral_shapes_of_the_search": [{"method": "r²SCAN+rVV10, roughly, in the small cell", "above_the_lowest_eV": 0.0, "net_spin_μB": 1, "structure": "One N lies 1.53 Å from the sheet's middle plane, with 1 S at 1.60 Å and 2 W at 2.11 and 2.13 Å. Of the host's atoms, these have drawn apart: S–W from 2.41 to 3.05 Å and S–W from 2.41 to 3.10 Å."}, {"method": "r²SCAN+rVV10, roughly, in the small cell", "above_the_lowest_eV": 0.14, "net_spin_μB": 1, "structure": "One N lies 1.50 Å beyond the sheet's outer plane of atoms, in line with a site of S along the normal, with 1 S at 1.54 Å."}, {"method": "r²SCAN+rVV10, roughly, in the small cell", "above_the_lowest_eV": 0.31, "net_spin_μB": 1, "structure": "One N lies 0.38 Å beyond the sheet's outer plane of atoms, with 1 S at 1.60 Å and 1 W at 2.09 Å. Of the host's atoms, these have drawn apart: S–W from 2.41 to 3.13 Å."}, {"method": "r²SCAN+rVV10, roughly, in the small cell", "above_the_lowest_eV": 0.95, "net_spin_μB": 1, "structure": "One N lies 0.72 Å beyond the sheet's outer plane of atoms, with 1 S at 1.56 Å and 1 W at 2.21 Å."}], "the_same_neutral_atoms_as_another_defect": {"lower_by_eV": {"HSE06": 1.46, "r²SCAN+rVV10": 1.44}, "method": "HSE06", "net_spin_μB": 1, "structure": "One S lies 1.24 Å outwards and 0.08 Å sideways from a site of S, with 1 N at 1.67 Å. From it, that site's other neighbours are 3 W at 3.27 and 3.36 (×2) Å. One N lies 0.43 Å inwards from a site of S, with 1 S at 1.67 Å and 3 W at 2.12 (×2) and 2.15 Å."}, "run_times": ["r²SCAN+rVV10 single point in our DFT code (48 atoms): 16 s on 4 vCPUs (AMD EPYC).", "r²SCAN+rVV10 rough relaxations of the search, up to eight in turn, in our DFT code, 17 runs (49 atoms): 66 to 2,238 s each on 4 vCPUs (AMD EPYC 9755).", "relaxations with a learned potential, and not DFT (49 atoms): 3 s on one shared H100.", "r²SCAN+rVV10 single point in our DFT code, 5 runs (108 to 109 atoms): 44 to 133 s each on 16 vCPUs (AMD EPYC, AMD EPYC 9755, Intel Xeon 6975P-C).", "r²SCAN+rVV10 relaxation in our DFT code, 16 runs (109 atoms): 95 to 921 s each on 16 vCPUs (AMD EPYC 9755, Intel Xeon 6975P-C, Intel Xeon Platinum 8488C).", "HSE06 single point in our DFT code (108 atoms): 11 s on one H200.", "HSE06 relaxation in our DFT code, 9 runs (109 atoms): 19 to 47 s each on one H100.", "r²SCAN+rVV10 search for a lower electronic state in our DFT code, 4 runs (109 atoms): 478 to 788 s each on 16 vCPUs (AMD EPYC 9755, Intel Xeon 6975P-C).", "HSE06 search for a lower electronic state in our DFT code, 4 runs (109 atoms): 52 to 83 s each on one H100.", "screened hybrid single point in our DFT code (108 atoms): 29 s on one H200.", "screened hybrid single point with a search for a lower electronic state in our DFT code, 3 runs (109 atoms): 47 to 114 s each on one H100.", "rev-vdW-DF2 single point in our DFT code (108 atoms): 94 s on 16 vCPUs (Intel Xeon).", "rev-vdW-DF2 relaxation with a search for a lower electronic state in our DFT code, 3 runs (109 atoms): 168 to 516 s each on 16 vCPUs (AMD EPYC 9755).", "r²SCAN+rVV10 spin–orbit single point in our DFT code (108 atoms): 13 s on one H200.", "r²SCAN+rVV10 spin–orbit single point with a search for a lower electronic state in our DFT code, 3 runs (109 atoms): 21 to 46 s each on one H100."]}